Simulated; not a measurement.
{"material": "amorphous PrYO₃ on 4H-SiC", "family": "amorphous insulators on GaN and silicon carbide", "design": {"channel": "4H-SiC", "host": "Y", "guest": "Pr", "share": 0.5, "nitrogen": 0}, "what": "one periodic stack of amorphous PrYO₃ and 4H-SiC(0001), with two interfaces", "formula": "Pr18Y18C120H24O66Si120", "method": "Quenched from the melt with the learned potential PET-MAD, and partly relaxed in r²SCAN (our DFT code) with the channel's inner planes held. The barriers use this stack's line-up, HSE06 edges for the channel, and dielectric-dependent PBE0 edges for the vibrating glass. The channel is two mirrored halves, whose backs are capped with hydrogen and face each other across a gap.", "check_against_measurements": {"summary": "Barriers for holes were compared with 18 photoemission values from three groups, mostly of simple oxides on GaN. A change of insulator within one group's values was 0.63 eV off, against 1.03 eV for predicting no change, but among the metal oxides alone it was hardly better than predicting no change. Barriers for electrons failed the same check (1.6 eV off, no better than no change), and oxynitrides, the interface's own dipole and the other properties are unchecked.", "properties": {"barrier for holes": {"bar": "missed, with an error in a change of 0.63 eV, where 0.5 was allowed and predicting no change gives 1.03", "least_change_taken_as_resolved": "0.65 eV"}}, "failed": {"barrier for electrons": "an error in a change of 1.63 eV, against a bar of 0.50 and 1.60 for predicting no change"}}, "known_limit": "Against 12 measured cases on GaN and SiC, ten of this method's conduction edges were within about 0.8 eV, as often high as low. MgO's was about 3 eV too low, and that of an oxide of Al and Ti 1.5 eV too high. So a change in the barrier for electrons between insulators was no better than predicting none. Where our DFT code holds a lanthanide's 4f shell in the core, it uses pslibrary's PAW files with an added f projector. That projector was set by agreement with VASP, so a repeat in VASP isn't wholly independent.", "caveats": ["The learned potential treated Pr as La. DFT has Pr with its 4f shell in the core, so the edges leave out any 4f levels.", "By our own rule, a cell is partly crystallised if its cations' strongest Bragg peak is over half a perfect crystal's. Glassy ones have 0.15 to 0.4 of it, and some lie between.", "The hybrid's gaps of these glasses can miss those of real films by about 2 eV either way. Silica's is 9.9 eV against a measured 8.9 (Afanas'ev and Stesmans, 2000), and MgO's barriers on GaN are 2.3 eV for holes and 0.1 for electrons, against a measured 1.2 and 2.8 (Supardan and colleagues, 2019)."], "quench_ps": 13.8, "partly_crystallised": false, "strongest_bragg_peak_of_the_cations": 0.467, "barriers_ev": {"electrons": 0.272, "holes": 1.976}, "r2scan_gap_at_one_k_point_ev": 1.715, "largest_force_left_ev_angstrom": 0.043, "structure_from_learned_potential": {"lattice_angstrom": [[9.228, 5.328, 0.0], [-9.228, 5.328, 0.0], [0.0, 0.0, 45.676]], "sites_fractional": [["Si", 0.0007, 0.5041, 0.5991], ["Si", 0.1677, 0.8346, 0.6018], ["Si", 0.9915, 0.9946, 0.6003], ["Si", 0.1665, 0.3324, 0.595], ["Si", 0.331, 0.6682, 0.6002], ["Si", 0.3312, 0.1651, 0.6002], ["Si", 0.5, 0.5026, 0.6015], ["Si", 0.6617, 0.8383, 0.5992], ["Si", 0.5008, 0.0024, 0.6022], ["Si", 0.6673, 0.3344, 0.6016], ["Si", 0.8323, 0.667, 0.6009], ["Si", 0.8375, 0.1695, 0.6012], ["C", 0.1666, 0.6694, 0.5859], ["C", 0.3339, 0.0007, 0.5868], ["C", 0.1628, 0.1624, 0.5862], ["C", 0.3347, 0.5022, 0.5861], ["C", 0.4952, 0.8348, 0.5859], ["C", 0.4993, 0.3344, 0.5873], ["C", 0.6658, 0.6692, 0.587], ["C", 0.8315, 0.002, 0.5857], ["C", 0.6683, 0.1681, 0.5876], ["C", 0.8315, 0.5005, 0.5864], ["C", 0.9996, 0.8321, 0.5868], ["C", 0.0002, 0.336, 0.5855], ["Si", 0.1668, 0.6679, 0.545], ["Si", 0.3337, 0.9998, 0.5455], ["Si", 0.1658, 0.1655, 0.5446], ["Si", 0.334, 0.5007, 0.5446], ["Si", 0.4988, 0.834, 0.545], ["Si", 0.5003, 0.3336, 0.5456], ["Si", 0.6666, 0.6669, 0.5454], ["Si", 0.8328, 0.0003, 0.5449], ["Si", 0.6666, 0.1666, 0.5458], ["Si", 0.8327, 0.5001, 0.5451], ["Si", 0.9999, 0.8327, 0.5454], ["Si", 0.9997, 0.3335, 0.5443], ["C", 0.1667, 0.5, 0.5312], ["C", 0.3333, 0.8333, 0.5312], ["C", 0.1667, 1.0, 0.5312], ["C", 0.3333, 0.3333, 0.5312], ["C", 0.5, 0.6667, 0.5312], ["C", 0.5, 0.1667, 0.5312], ["C", 0.6667, 0.5, 0.5312], ["C", 0.8333, 0.8333, 0.5312], ["C", 0.6667, 1.0, 0.5312], ["C", 0.8333, 0.3333, 0.5312], ["C", 0.0, 0.6667, 0.5312], ["C", 0.0, 0.1667, 0.5312], ["Si", 0.1667, 0.5, 0.4897], ["Si", 0.3333, 0.8333, 0.4897], ["Si", 0.1667, 1.0, 0.4897], ["Si", 0.3333, 0.3333, 0.4897], ["Si", 0.5, 0.6667, 0.4897], ["Si", 0.5, 0.1667, 0.4897], ["Si", 0.6667, 0.5, 0.4897], ["Si", 0.8333, 0.8333, 0.4897], ["Si", 0.6667, 1.0, 0.4897], ["Si", 0.8333, 0.3333, 0.4897], ["Si", 0.0, 0.6667, 0.4897], ["Si", 0.0, 0.1667, 0.4897], ["C", 0.1667, 0.6667, 0.4759], ["C", 0.3333, 0.0, 0.4759], ["C", 0.1667, 0.1667, 0.4759], ["C", 0.3333, 0.5, 0.4759], ["C", 0.5, 0.8333, 0.4759], ["C", 0.5, 0.3333, 0.4759], ["C", 0.6667, 0.6667, 0.4759], ["C", 0.8333, 0.0, 0.4759], ["C", 0.6667, 0.1667, 0.4759], ["C", 0.8333, 0.5, 0.4759], ["C", 0.0, 0.8333, 0.4759], ["C", 0.0, 0.3333, 0.4759], ["Si", 0.1667, 0.6667, 0.4346], ["Si", 0.3333, 0.0, 0.4346], ["Si", 0.1667, 0.1667, 0.4346], ["Si", 0.3333, 0.5, 0.4346], ["Si", 0.5, 0.8333, 0.4346], ["Si", 0.5, 0.3333, 0.4346], ["Si", 0.6667, 0.6667, 0.4346], ["Si", 0.8333, 0.0, 0.4346], ["Si", 0.6667, 0.1667, 0.4346], ["Si", 0.8333, 0.5, 0.4346], ["Si", 0.0, 0.8333, 0.4346], ["Si", 0.0, 0.3333, 0.4346], ["C", 1.0, 0.5, 0.4209], ["C", 0.1667, 0.8333, 0.4209], ["C", 0.0, 0.0, 0.4209], ["C", 0.1667, 0.3333, 0.4209], ["C", 0.3333, 0.6667, 0.4209], ["C", 0.3333, 0.1667, 0.4209], ["C", 0.5, 0.5, 0.4209], ["C", 0.6667, 0.8333, 0.4209], ["C", 0.5, 1.0, 0.4209], ["C", 0.6667, 0.3333, 0.4209], ["C", 0.8333, 0.6667, 0.4209], ["C", 0.8333, 0.1667, 0.4209], ["Si", 1.0, 0.5, 0.3795], ["Si", 0.1667, 0.8333, 0.3795], ["Si", 0.0, 0.0, 0.3795], ["Si", 0.1667, 0.3333, 0.3795], ["Si", 0.3333, 0.6667, 0.3795], ["Si", 0.3333, 0.1667, 0.3795], ["Si", 0.5, 0.5, 0.3795], ["Si", 0.6667, 0.8333, 0.3795], ["Si", 0.5, 1.0, 0.3795], ["Si", 0.6667, 0.3333, 0.3795], ["Si", 0.8333, 0.6667, 0.3795], ["Si", 0.8333, 0.1667, 0.3795], ["C", 0.1667, 0.6667, 0.3657], ["C", 0.3333, 0.0, 0.3657], ["C", 0.1667, 0.1667, 0.3657], ["C", 0.3333, 0.5, 0.3657], ["C", 0.5, 0.8333, 0.3657], ["C", 0.5, 0.3333, 0.3657], ["C", 0.6667, 0.6667, 0.3657], ["C", 0.8333, 0.0, 0.3657], ["C", 0.6667, 0.1667, 0.3657], ["C", 0.8333, 0.5, 0.3657], ["C", 0.0, 0.8333, 0.3657], ["C", 0.0, 0.3333, 0.3657], ["H", 0.1667, 0.6667, 0.3422], ["H", 0.3333, 0.0, 0.3422], ["H", 0.1667, 0.1667, 0.3422], ["H", 0.3333, 0.5, 0.3422], ["H", 0.5, 0.8333, 0.3422], ["H", 0.5, 0.3333, 0.3422], ["H", 0.6667, 0.6667, 0.3422], ["H", 0.8333, 0.0, 0.3422], ["H", 0.6667, 0.1667, 0.3422], ["H", 0.8333, 0.5, 0.3422], ["H", 0.0, 0.8333, 0.3422], ["H", 0.0, 0.3333, 0.3422], ["Si", 0.005, 0.5027, 0.9983], ["Si", 0.1674, 0.8338, 0.9998], ["Si", 0.9985, 0.9998, 0.9995], ["Si", 0.1733, 0.3348, 0.0001], ["Si", 0.339, 0.6668, 0.9994], ["Si", 0.3331, 0.1656, 0.9976], ["Si", 0.5041, 0.5031, 0.0008], ["Si", 0.6677, 0.8364, 0.0062], ["Si", 0.4995, 0.9983, 0.9999], ["Si", 0.669, 0.3335, 0.9987], ["Si", 0.8364, 0.6707, 0.9993], ["Si", 0.8343, 0.169, 0.9979], ["C", 0.1703, 0.6673, 0.0131], ["C", 0.3337, 0.0009, 0.0134], ["C", 0.1673, 0.1653, 0.0133], ["C", 0.3372, 0.5014, 0.0144], ["C", 0.4996, 0.8336, 0.0152], ["C", 0.5009, 0.333, 0.0128], ["C", 0.6704, 0.6685, 0.0149], ["C", 0.8357, 0.0048, 0.0142], ["C", 0.6678, 0.1667, 0.0132], ["C", 0.8366, 0.5023, 0.0126], ["C", 0.0011, 0.8347, 0.0139], ["C", 0.0028, 0.3347, 0.0126], ["Si", 0.167, 0.6664, 0.0546], ["Si", 0.3333, 0.0006, 0.0547], ["Si", 0.1671, 0.1662, 0.0546], ["Si", 0.3336, 0.5001, 0.0552], ["Si", 0.4995, 0.8333, 0.056], ["Si", 0.4997, 0.3325, 0.0545], ["Si", 0.6674, 0.6667, 0.0559], ["Si", 0.834, 0.0015, 0.0555], ["Si", 0.6671, 0.167, 0.0545], ["Si", 0.8342, 0.5004, 0.0544], ["Si", 0.0003, 0.8335, 0.0549], ["Si", 0.0002, 0.3337, 0.0543], ["C", 0.1667, 0.5, 0.0688], ["C", 0.3333, 0.8333, 0.0688], ["C", 0.1667, 1.0, 0.0688], ["C", 0.3333, 0.3333, 0.0688], ["C", 0.5, 0.6667, 0.0688], ["C", 0.5, 0.1667, 0.0688], ["C", 0.6667, 0.5, 0.0688], ["C", 0.8333, 0.8333, 0.0688], ["C", 0.6667, 1.0, 0.0688], ["C", 0.8333, 0.3333, 0.0688], ["C", 0.0, 0.6667, 0.0688], ["C", 0.0, 0.1667, 0.0688], ["Si", 0.1667, 0.5, 0.1102], ["Si", 0.3333, 0.8333, 0.1102], ["Si", 0.1667, 1.0, 0.1102], ["Si", 0.3333, 0.3333, 0.1102], ["Si", 0.5, 0.6667, 0.1102], ["Si", 0.5, 0.1667, 0.1102], ["Si", 0.6667, 0.5, 0.1102], ["Si", 0.8333, 0.8333, 0.1102], ["Si", 0.6667, 1.0, 0.1102], ["Si", 0.8333, 0.3333, 0.1102], ["Si", 0.0, 0.6667, 0.1102], ["Si", 0.0, 0.1667, 0.1102], ["C", 0.1667, 0.6667, 0.1241], ["C", 0.3333, 0.0, 0.1241], ["C", 0.1667, 0.1667, 0.1241], ["C", 0.3333, 0.5, 0.1241], ["C", 0.5, 0.8333, 0.1241], ["C", 0.5, 0.3333, 0.1241], ["C", 0.6667, 0.6667, 0.1241], ["C", 0.8333, 0.0, 0.1241], ["C", 0.6667, 0.1667, 0.1241], ["C", 0.8333, 0.5, 0.1241], ["C", 0.0, 0.8333, 0.1241], ["C", 0.0, 0.3333, 0.1241], ["Si", 0.1667, 0.6667, 0.1654], ["Si", 0.3333, 0.0, 0.1654], ["Si", 0.1667, 0.1667, 0.1654], ["Si", 0.3333, 0.5, 0.1654], ["Si", 0.5, 0.8333, 0.1654], ["Si", 0.5, 0.3333, 0.1654], ["Si", 0.6667, 0.6667, 0.1654], ["Si", 0.8333, 0.0, 0.1654], ["Si", 0.6667, 0.1667, 0.1654], ["Si", 0.8333, 0.5, 0.1654], ["Si", 0.0, 0.8333, 0.1654], ["Si", 0.0, 0.3333, 0.1654], ["C", 1.0, 0.5, 0.179], ["C", 0.1667, 0.8333, 0.179], ["C", 0.0, 0.0, 0.179], ["C", 0.1667, 0.3333, 0.179], ["C", 0.3333, 0.6667, 0.179], ["C", 0.3333, 0.1667, 0.179], ["C", 0.5, 0.5, 0.179], ["C", 0.6667, 0.8333, 0.179], ["C", 0.5, 1.0, 0.179], ["C", 0.6667, 0.3333, 0.179], ["C", 0.8333, 0.6667, 0.179], ["C", 0.8333, 0.1667, 0.179], ["Si", 1.0, 0.5, 0.2205], ["Si", 0.1667, 0.8333, 0.2205], ["Si", 0.0, 0.0, 0.2205], ["Si", 0.1667, 0.3333, 0.2205], ["Si", 0.3333, 0.6667, 0.2205], ["Si", 0.3333, 0.1667, 0.2205], ["Si", 0.5, 0.5, 0.2205], ["Si", 0.6667, 0.8333, 0.2205], ["Si", 0.5, 1.0, 0.2205], ["Si", 0.6667, 0.3333, 0.2205], ["Si", 0.8333, 0.6667, 0.2205], ["Si", 0.8333, 0.1667, 0.2205], ["C", 0.1667, 0.6667, 0.2343], ["C", 0.3333, 0.0, 0.2343], ["C", 0.1667, 0.1667, 0.2343], ["C", 0.3333, 0.5, 0.2343], ["C", 0.5, 0.8333, 0.2343], ["C", 0.5, 0.3333, 0.2343], ["C", 0.6667, 0.6667, 0.2343], ["C", 0.8333, 0.0, 0.2343], ["C", 0.6667, 0.1667, 0.2343], ["C", 0.8333, 0.5, 0.2343], ["C", 0.0, 0.8333, 0.2343], ["C", 0.0, 0.3333, 0.2343], ["H", 0.1667, 0.6667, 0.2577], ["H", 0.3333, 0.0, 0.2577], ["H", 0.1667, 0.1667, 0.2577], ["H", 0.3333, 0.5, 0.2577], ["H", 0.5, 0.8333, 0.2577], ["H", 0.5, 0.3333, 0.2577], ["H", 0.6667, 0.6667, 0.2577], ["H", 0.8333, 0.0, 0.2577], ["H", 0.6667, 0.1667, 0.2577], ["H", 0.8333, 0.5, 0.2577], ["H", 0.0, 0.8333, 0.2577], ["H", 0.0, 0.3333, 0.2577], ["Y", 0.2918, 0.9653, 0.7394], ["O", 0.2706, 0.9511, 0.7994], ["O", 0.8672, 0.8525, 0.9023], ["Y", 0.8564, 0.0451, 0.8882], ["Y", 0.8638, 0.5155, 0.668], ["Pr", 0.715, 0.1496, 0.6755], ["Y", 0.8592, 0.7653, 0.8554], ["O", 0.1766, 0.8409, 0.6376], ["O", 0.299, 0.7537, 0.8487], ["O", 0.5715, 0.3341, 0.9076], ["O", 0.38, 0.2323, 0.8439], ["O", 0.2132, 0.2454, 0.6849], ["O", 0.4373, 0.645, 0.7872], ["O", 0.5759, 0.1279, 0.8501], ["O", 0.8722, 0.047, 0.7909], ["O", 0.0951, 0.1827, 0.9045], ["Y", 0.6806, 0.7987, 0.7986], ["Pr", 0.4751, 0.681, 0.8672], ["O", 0.0128, 0.5067, 0.9619], ["O", 0.3579, 0.6746, 0.9643], ["O", 0.1694, 0.2313, 0.805], ["Pr", 0.5974, 0.1284, 0.9271], ["O", 0.8283, 0.6784, 0.9637], ["Pr", 0.4478, 0.6129, 0.7311], ["O", 0.6792, 0.8012, 0.7505], ["Pr", 0.0715, 0.5207, 0.8653], ["Y", 0.3578, 0.8282, 0.6696], ["O", 0.5642, 0.9459, 0.7954], ["Pr", 0.1524, 0.4255, 0.6599], ["O", 0.0054, 0.5053, 0.6344], ["Y", 0.6519, 0.9966, 0.7448], ["O", 0.4333, 0.4025, 0.7485], ["O", 0.1124, 0.3924, 0.7507], ["O", 0.3079, 0.9866, 0.6931], ["Pr", 0.883, 0.7635, 0.734], ["O", 0.1028, 0.9889, 0.7509], ["Y", 0.1396, 0.9959, 0.6663], ["O", 0.2699, 0.6065, 0.6964], ["O", 0.2006, 0.53, 0.9074], ["Y", 0.2983, 0.743, 0.7978], ["O", 0.9491, 0.94, 0.6969], ["O", 0.9578, 0.2256, 0.8504], ["Pr", 0.6136, 0.3728, 0.8605], ["O", 0.6507, 0.9411, 0.91], ["Y", 0.0733, 0.5547, 0.7263], ["Pr", 0.0603, 0.1728, 0.7249], ["Pr", 0.4696, 0.3308, 0.6697], ["O", 0.8632, 0.5382, 0.7519], ["O", 0.8779, 0.7647, 0.8021], ["Pr", 0.1009, 0.9534, 0.9281], ["O", 0.6521, 0.8531, 0.6341], ["O", 0.6749, 0.3325, 0.9634], ["O", 0.5046, 0.0044, 0.6381], ["O", 0.2871, 0.4651, 0.8491], ["Pr", 0.672, 0.7721, 0.9403], ["O", 0.6177, 0.4005, 0.7932], ["O", 0.8612, 0.5568, 0.8507], ["O", 0.3276, 0.1649, 0.9618], ["O", 0.8619, 0.1852, 0.6364], ["Y", 0.0692, 0.9932, 0.7988], ["O", 0.5245, 0.1328, 0.749], ["Y", 0.7464, 0.0944, 0.8275], ["O", 0.0793, 0.5433, 0.8076], ["Y", 0.0311, 0.3334, 0.9343], ["Pr", 0.4112, 0.428, 0.8021], ["O", 0.6703, 0.3394, 0.6375], ["O", 0.159, 0.8291, 0.9643], ["Y", 0.629, 0.3867, 0.7395], ["Pr", 0.3073, 0.9695, 0.8598], ["O", 0.5425, 0.5964, 0.9062], ["O", 0.7987, 0.2854, 0.8005], ["O", 0.6643, 0.3312, 0.6952], ["Pr", 0.748, 0.7875, 0.6676], ["Pr", 0.3838, 0.3715, 0.93], ["O", 0.3182, 0.1605, 0.6357], ["O", 0.6114, 0.6084, 0.8378], ["O", 0.0471, 0.6928, 0.9048], ["O", 0.2547, 0.7529, 0.7505], ["O", 0.0748, 0.9731, 0.8499], ["Y", 0.2433, 0.732, 0.932], ["O", 0.9784, 0.9885, 0.9643], ["O", 0.9666, 0.3982, 0.6891], ["O", 0.8289, 0.6626, 0.6369], ["Y", 0.171, 0.2325, 0.8556], ["O", 0.8376, 0.1704, 0.9623], ["O", 0.8315, 0.1354, 0.7202], ["Y", 0.8603, 0.5279, 0.8003], ["O", 0.4938, 0.504, 0.6373], ["O", 0.4935, 0.9804, 0.965], ["Pr", 0.5101, 0.15, 0.7995], ["O", 0.9959, 0.6873, 0.6999], ["O", 0.6485, 0.5906, 0.7059], ["Pr", 0.8313, 0.5162, 0.9287], ["O", 0.5509, 0.9043, 0.7011], ["O", 0.9764, 0.9803, 0.6355], ["O", 0.7392, 0.8998, 0.8487], ["O", 0.8592, 0.3232, 0.9055], ["O", 0.5207, 0.5238, 0.9655], ["Y", 0.0215, 0.3159, 0.7932], ["O", 0.3349, 0.9555, 0.9085], ["O", 0.3215, 0.6592, 0.6357], ["O", 0.1919, 0.3413, 0.9648]]}, "structure_after_r2scan": {"lattice_angstrom": [[9.228, 5.328, 0.0], [-9.228, 5.328, 0.0], [0.0, 0.0, 45.676]], "sites_fractional": [["Si", 0.0006, 0.5043, 0.5992], ["Si", 0.1672, 0.8342, 0.6016], ["Si", 0.9895, 0.9918, 0.6002], ["Si", 0.1658, 0.3311, 0.5903], ["Si", 0.3289, 0.6664, 0.6004], ["Si", 0.3328, 0.1655, 0.6005], ["Si", 0.5011, 0.5015, 0.6014], ["Si", 0.6612, 0.838, 0.5998], ["Si", 0.4991, 0.0002, 0.6025], ["Si", 0.6659, 0.3323, 0.6017], ["Si", 0.8326, 0.6651, 0.6007], ["Si", 0.8363, 0.1669, 0.6014], ["C", 0.1659, 0.6686, 0.5859], ["C", 0.3336, 0.0008, 0.587], ["C", 0.1625, 0.1616, 0.5865], ["C", 0.3339, 0.5003, 0.5863], ["C", 0.4941, 0.8327, 0.5862], ["C", 0.4993, 0.3338, 0.5872], ["C", 0.666, 0.669, 0.5873], ["C", 0.8309, 0.0008, 0.5857], ["C", 0.6675, 0.1663, 0.5879], ["C", 0.831, 0.4985, 0.5864], ["C", 0.9992, 0.8311, 0.5866], ["C", 0.0, 0.335, 0.5857], ["Si", 0.1667, 0.6682, 0.5451], ["Si", 0.3341, 0.9999, 0.5456], ["Si", 0.1657, 0.1645, 0.5441], ["Si", 0.3344, 0.5011, 0.5441], ["Si", 0.4985, 0.8338, 0.5453], ["Si", 0.5008, 0.3333, 0.5456], ["Si", 0.667, 0.667, 0.5456], ["Si", 0.8322, 0.9996, 0.545], ["Si", 0.6662, 0.1658, 0.546], ["Si", 0.8327, 0.5, 0.5452], ["Si", 0.9995, 0.8322, 0.5454], ["Si", 0.999, 0.3334, 0.5439], ["C", 0.1667, 0.5, 0.5312], ["C", 0.3333, 0.8333, 0.5312], ["C", 0.1667, 1.0, 0.5312], ["C", 0.3333, 0.3333, 0.5312], ["C", 0.5, 0.6667, 0.5312], ["C", 0.5, 0.1667, 0.5312], ["C", 0.6667, 0.5, 0.5312], ["C", 0.8333, 0.8333, 0.5312], ["C", 0.6667, 1.0, 0.5312], ["C", 0.8333, 0.3333, 0.5312], ["C", 0.0, 0.6667, 0.5312], ["C", 0.0, 0.1667, 0.5312], ["Si", 0.1667, 0.5, 0.4897], ["Si", 0.3333, 0.8333, 0.4897], ["Si", 0.1667, 1.0, 0.4897], ["Si", 0.3333, 0.3333, 0.4897], ["Si", 0.5, 0.6667, 0.4897], ["Si", 0.5, 0.1667, 0.4897], ["Si", 0.6667, 0.5, 0.4897], ["Si", 0.8333, 0.8333, 0.4897], ["Si", 0.6667, 1.0, 0.4897], ["Si", 0.8333, 0.3333, 0.4897], ["Si", 0.0, 0.6667, 0.4897], ["Si", 0.0, 0.1667, 0.4897], ["C", 0.1667, 0.6667, 0.4759], ["C", 0.3333, 0.0, 0.4759], ["C", 0.1667, 0.1667, 0.4759], ["C", 0.3333, 0.5, 0.4759], ["C", 0.5, 0.8333, 0.4759], ["C", 0.5, 0.3333, 0.4759], ["C", 0.6667, 0.6667, 0.4759], ["C", 0.8333, 0.0, 0.4759], ["C", 0.6667, 0.1667, 0.4759], ["C", 0.8333, 0.5, 0.4759], ["C", 0.0, 0.8333, 0.4759], ["C", 0.0, 0.3333, 0.4759], ["Si", 0.1667, 0.6667, 0.4346], ["Si", 0.3333, 0.0, 0.4346], ["Si", 0.1667, 0.1667, 0.4346], ["Si", 0.3333, 0.5, 0.4346], ["Si", 0.5, 0.8333, 0.4346], ["Si", 0.5, 0.3333, 0.4346], ["Si", 0.6667, 0.6667, 0.4346], ["Si", 0.8333, 0.0, 0.4346], ["Si", 0.6667, 0.1667, 0.4346], ["Si", 0.8333, 0.5, 0.4346], ["Si", 0.0, 0.8333, 0.4346], ["Si", 0.0, 0.3333, 0.4346], ["C", 1.0, 0.5, 0.4209], ["C", 0.1667, 0.8333, 0.4209], ["C", 0.0, 0.0, 0.4209], ["C", 0.1667, 0.3333, 0.4209], ["C", 0.3333, 0.6667, 0.4209], ["C", 0.3333, 0.1667, 0.4209], ["C", 0.5, 0.5, 0.4209], ["C", 0.6667, 0.8333, 0.4209], ["C", 0.5, 1.0, 0.4209], ["C", 0.6667, 0.3333, 0.4209], ["C", 0.8333, 0.6667, 0.4209], ["C", 0.8333, 0.1667, 0.4209], ["Si", 1.0, 0.5, 0.3795], ["Si", 0.1667, 0.8333, 0.3795], ["Si", 0.0, 0.0, 0.3795], ["Si", 0.1667, 0.3333, 0.3795], ["Si", 0.3333, 0.6667, 0.3795], ["Si", 0.3333, 0.1667, 0.3795], ["Si", 0.5, 0.5, 0.3795], ["Si", 0.6667, 0.8333, 0.3795], ["Si", 0.5, 1.0, 0.3795], ["Si", 0.6667, 0.3333, 0.3795], ["Si", 0.8333, 0.6667, 0.3795], ["Si", 0.8333, 0.1667, 0.3795], ["C", 0.1667, 0.6667, 0.3657], ["C", 0.3333, 0.0, 0.3657], ["C", 0.1667, 0.1667, 0.3657], ["C", 0.3333, 0.5, 0.3657], ["C", 0.5, 0.8333, 0.3657], ["C", 0.5, 0.3333, 0.3657], ["C", 0.6667, 0.6667, 0.3657], ["C", 0.8333, 0.0, 0.3657], ["C", 0.6667, 0.1667, 0.3657], ["C", 0.8333, 0.5, 0.3657], ["C", 0.0, 0.8333, 0.3657], ["C", 0.0, 0.3333, 0.3657], ["H", 0.1667, 0.6667, 0.3422], ["H", 0.3333, 0.0, 0.3422], ["H", 0.1667, 0.1667, 0.3422], ["H", 0.3333, 0.5, 0.3422], ["H", 0.5, 0.8333, 0.3422], ["H", 0.5, 0.3333, 0.3422], ["H", 0.6667, 0.6667, 0.3422], ["H", 0.8333, 0.0, 0.3422], ["H", 0.6667, 0.1667, 0.3422], ["H", 0.8333, 0.5, 0.3422], ["H", 0.0, 0.8333, 0.3422], ["H", 0.0, 0.3333, 0.3422], ["Si", 0.0037, 0.5016, 0.9978], ["Si", 0.1675, 0.8324, 0.9996], ["Si", 0.999, 0.9988, 0.9992], ["Si", 0.1712, 0.3333, 0.9999], ["Si", 0.3388, 0.665, 0.9992], ["Si", 0.3319, 0.1643, 0.9974], ["Si", 0.5007, 0.4991, 0.0006], ["Si", 0.6676, 0.8362, 0.0105], ["Si", 0.4996, 0.9989, 0.0002], ["Si", 0.668, 0.3319, 0.9985], ["Si", 0.8369, 0.6703, 0.9988], ["Si", 0.8319, 0.1685, 0.998], ["C", 0.1702, 0.6662, 0.0127], ["C", 0.3332, 0.9999, 0.0132], ["C", 0.1665, 0.1647, 0.0131], ["C", 0.3357, 0.4997, 0.0143], ["C", 0.4993, 0.8328, 0.0151], ["C", 0.5006, 0.3317, 0.0127], ["C", 0.669, 0.6679, 0.0141], ["C", 0.8351, 0.0037, 0.0138], ["C", 0.667, 0.1663, 0.0134], ["C", 0.8356, 0.5017, 0.0121], ["C", 0.0011, 0.8338, 0.0136], ["C", 0.0014, 0.3338, 0.0124], ["Si", 0.1668, 0.6658, 0.0543], ["Si", 0.3331, 0.0008, 0.0545], ["Si", 0.1672, 0.1659, 0.0544], ["Si", 0.3329, 0.4993, 0.055], ["Si", 0.4986, 0.833, 0.0564], ["Si", 0.4991, 0.3318, 0.0543], ["Si", 0.6671, 0.6659, 0.0562], ["Si", 0.8346, 0.002, 0.056], ["Si", 0.6668, 0.1673, 0.0546], ["Si", 0.8345, 0.5004, 0.0541], ["Si", 0.0009, 0.8333, 0.0547], ["Si", 0.9999, 0.3339, 0.0542], ["C", 0.1667, 0.5, 0.0688], ["C", 0.3333, 0.8333, 0.0688], ["C", 0.1667, 1.0, 0.0688], ["C", 0.3333, 0.3333, 0.0688], ["C", 0.5, 0.6667, 0.0688], ["C", 0.5, 0.1667, 0.0688], ["C", 0.6667, 0.5, 0.0688], ["C", 0.8333, 0.8333, 0.0688], ["C", 0.6667, 1.0, 0.0688], ["C", 0.8333, 0.3333, 0.0688], ["C", 0.0, 0.6667, 0.0688], ["C", 0.0, 0.1667, 0.0688], ["Si", 0.1667, 0.5, 0.1102], ["Si", 0.3333, 0.8333, 0.1102], ["Si", 0.1667, 1.0, 0.1102], ["Si", 0.3333, 0.3333, 0.1102], ["Si", 0.5, 0.6667, 0.1102], ["Si", 0.5, 0.1667, 0.1102], ["Si", 0.6667, 0.5, 0.1102], ["Si", 0.8333, 0.8333, 0.1102], ["Si", 0.6667, 1.0, 0.1102], ["Si", 0.8333, 0.3333, 0.1102], ["Si", 0.0, 0.6667, 0.1102], ["Si", 0.0, 0.1667, 0.1102], ["C", 0.1667, 0.6667, 0.1241], ["C", 0.3333, 0.0, 0.1241], ["C", 0.1667, 0.1667, 0.1241], ["C", 0.3333, 0.5, 0.1241], ["C", 0.5, 0.8333, 0.1241], ["C", 0.5, 0.3333, 0.1241], ["C", 0.6667, 0.6667, 0.1241], ["C", 0.8333, 0.0, 0.1241], ["C", 0.6667, 0.1667, 0.1241], ["C", 0.8333, 0.5, 0.1241], ["C", 0.0, 0.8333, 0.1241], ["C", 0.0, 0.3333, 0.1241], ["Si", 0.1667, 0.6667, 0.1654], ["Si", 0.3333, 0.0, 0.1654], ["Si", 0.1667, 0.1667, 0.1654], ["Si", 0.3333, 0.5, 0.1654], ["Si", 0.5, 0.8333, 0.1654], ["Si", 0.5, 0.3333, 0.1654], ["Si", 0.6667, 0.6667, 0.1654], ["Si", 0.8333, 0.0, 0.1654], ["Si", 0.6667, 0.1667, 0.1654], ["Si", 0.8333, 0.5, 0.1654], ["Si", 0.0, 0.8333, 0.1654], ["Si", 0.0, 0.3333, 0.1654], ["C", 1.0, 0.5, 0.179], ["C", 0.1667, 0.8333, 0.179], ["C", 0.0, 0.0, 0.179], ["C", 0.1667, 0.3333, 0.179], ["C", 0.3333, 0.6667, 0.179], ["C", 0.3333, 0.1667, 0.179], ["C", 0.5, 0.5, 0.179], ["C", 0.6667, 0.8333, 0.179], ["C", 0.5, 1.0, 0.179], ["C", 0.6667, 0.3333, 0.179], ["C", 0.8333, 0.6667, 0.179], ["C", 0.8333, 0.1667, 0.179], ["Si", 1.0, 0.5, 0.2205], ["Si", 0.1667, 0.8333, 0.2205], ["Si", 0.0, 0.0, 0.2205], ["Si", 0.1667, 0.3333, 0.2205], ["Si", 0.3333, 0.6667, 0.2205], ["Si", 0.3333, 0.1667, 0.2205], ["Si", 0.5, 0.5, 0.2205], ["Si", 0.6667, 0.8333, 0.2205], ["Si", 0.5, 1.0, 0.2205], ["Si", 0.6667, 0.3333, 0.2205], ["Si", 0.8333, 0.6667, 0.2205], ["Si", 0.8333, 0.1667, 0.2205], ["C", 0.1667, 0.6667, 0.2343], ["C", 0.3333, 0.0, 0.2343], ["C", 0.1667, 0.1667, 0.2343], ["C", 0.3333, 0.5, 0.2343], ["C", 0.5, 0.8333, 0.2343], ["C", 0.5, 0.3333, 0.2343], ["C", 0.6667, 0.6667, 0.2343], ["C", 0.8333, 0.0, 0.2343], ["C", 0.6667, 0.1667, 0.2343], ["C", 0.8333, 0.5, 0.2343], ["C", 0.0, 0.8333, 0.2343], ["C", 0.0, 0.3333, 0.2343], ["H", 0.1667, 0.6667, 0.2577], ["H", 0.3333, 0.0, 0.2577], ["H", 0.1667, 0.1667, 0.2577], ["H", 0.3333, 0.5, 0.2577], ["H", 0.5, 0.8333, 0.2577], ["H", 0.5, 0.3333, 0.2577], ["H", 0.6667, 0.6667, 0.2577], ["H", 0.8333, 0.0, 0.2577], ["H", 0.6667, 0.1667, 0.2577], ["H", 0.8333, 0.5, 0.2577], ["H", 0.0, 0.8333, 0.2577], ["H", 0.0, 0.3333, 0.2577], ["Y", 0.2768, 0.9387, 0.7404], ["O", 0.2574, 0.9261, 0.7982], ["O", 0.8544, 0.8252, 0.9032], ["Y", 0.8532, 0.0198, 0.8887], ["Y", 0.8577, 0.5013, 0.6679], ["Pr", 0.706, 0.1359, 0.675], ["Y", 0.8461, 0.739, 0.8556], ["O", 0.1756, 0.8393, 0.6373], ["O", 0.2902, 0.734, 0.849], ["O", 0.5679, 0.3333, 0.9078], ["O", 0.3709, 0.2069, 0.8419], ["O", 0.2088, 0.2409, 0.6847], ["O", 0.4282, 0.6226, 0.7871], ["O", 0.5636, 0.1027, 0.8509], ["O", 0.8634, 0.0233, 0.7925], ["O", 0.0967, 0.1649, 0.9046], ["Y", 0.6711, 0.78, 0.798], ["Pr", 0.4619, 0.6559, 0.8658], ["O", 0.0106, 0.5048, 0.9612], ["O", 0.3639, 0.6761, 0.9641], ["O", 0.1615, 0.2091, 0.8046], ["Pr", 0.5937, 0.1241, 0.9277], ["O", 0.8257, 0.6782, 0.9631], ["Pr", 0.4389, 0.5939, 0.7315], ["O", 0.6692, 0.7831, 0.7499], ["Pr", 0.0593, 0.503, 0.8661], ["Y", 0.35, 0.8179, 0.6694], ["O", 0.555, 0.9238, 0.7961], ["Pr", 0.1457, 0.4164, 0.6602], ["O", 0.0046, 0.5012, 0.6346], ["Y", 0.6396, 0.9776, 0.7437], ["O", 0.4307, 0.3856, 0.7481], ["O", 0.0959, 0.3647, 0.7512], ["O", 0.292, 0.9661, 0.6944], ["Pr", 0.8701, 0.7427, 0.7336], ["O", 0.0856, 0.9647, 0.7509], ["Y", 0.1413, 0.9954, 0.6659], ["O", 0.2609, 0.5869, 0.6967], ["O", 0.1968, 0.5154, 0.9076], ["Y", 0.2871, 0.7182, 0.7982], ["O", 0.9437, 0.9223, 0.6963], ["O", 0.9495, 0.202, 0.8514], ["Pr", 0.6058, 0.3467, 0.8601], ["O", 0.6592, 0.9463, 0.912], ["Y", 0.0613, 0.5308, 0.7268], ["Pr", 0.0501, 0.1511, 0.7246], ["Pr", 0.4714, 0.3369, 0.6703], ["O", 0.8497, 0.5168, 0.7523], ["O", 0.865, 0.7411, 0.8024], ["Pr", 0.0939, 0.9406, 0.9284], ["O", 0.6517, 0.8562, 0.6346], ["O", 0.6749, 0.3276, 0.963], ["O", 0.4992, 0.999, 0.6384], ["O", 0.2758, 0.4413, 0.8478], ["Pr", 0.6571, 0.7579, 0.9409], ["O", 0.605, 0.3705, 0.7936], ["O", 0.8498, 0.533, 0.8509], ["O", 0.3253, 0.163, 0.9616], ["O", 0.8649, 0.1862, 0.6364], ["Y", 0.0567, 0.9701, 0.7991], ["O", 0.5105, 0.1077, 0.7497], ["Y", 0.7365, 0.0714, 0.8288], ["O", 0.0675, 0.5208, 0.8083], ["Y", 0.0209, 0.3239, 0.9345], ["Pr", 0.4037, 0.4045, 0.8022], ["O", 0.6649, 0.3352, 0.6377], ["O", 0.1584, 0.824, 0.964], ["Y", 0.6167, 0.3545, 0.7411], ["Pr", 0.2947, 0.9469, 0.8606], ["O", 0.5302, 0.5927, 0.9072], ["O", 0.788, 0.2608, 0.8015], ["O", 0.6534, 0.3137, 0.6956], ["Pr", 0.7473, 0.7763, 0.6661], ["Pr", 0.3726, 0.3635, 0.9304], ["O", 0.3193, 0.1641, 0.636], ["O", 0.5991, 0.5767, 0.8383], ["O", 0.0465, 0.6856, 0.9033], ["O", 0.2467, 0.7274, 0.7507], ["O", 0.0639, 0.9498, 0.8505], ["Y", 0.2367, 0.72, 0.9319], ["O", 0.9764, 0.9885, 0.9641], ["O", 0.9568, 0.3807, 0.689], ["O", 0.8303, 0.6563, 0.6367], ["Y", 0.1649, 0.2111, 0.8555], ["O", 0.8326, 0.1684, 0.9624], ["O", 0.8204, 0.1134, 0.7193], ["Y", 0.8482, 0.5028, 0.8005], ["O", 0.4943, 0.5048, 0.637], ["O", 0.4956, 0.9779, 0.9655], ["Pr", 0.4968, 0.1203, 0.8006], ["O", 0.9858, 0.6635, 0.701], ["O", 0.6336, 0.5822, 0.7019], ["Pr", 0.8227, 0.5113, 0.9284], ["O", 0.5407, 0.8964, 0.7003], ["O", 0.9764, 0.9769, 0.6353], ["O", 0.7248, 0.8719, 0.8494], ["O", 0.8585, 0.3291, 0.9047], ["O", 0.5173, 0.5171, 0.9654], ["Y", 0.0122, 0.2933, 0.7944], ["O", 0.33, 0.9519, 0.9093], ["O", 0.315, 0.6492, 0.6357], ["O", 0.1867, 0.3405, 0.9644]]}, "definitions": "The barrier for holes is the channel's valence edge less the insulator's, and that for electrons is the insulator's conduction edge less the channel's. By our own rule, the glass's valence edge passes over one filled level for every 20 anions, which in oxides usually puts it 0.2 to 0.7 eV under the highest, and with nitrogen can put it further. Its conduction edge passes over up to as many empty levels that are spread over fewer than ten atoms.", "run_times": ["r²SCAN and HSE06 on the channel's crystal in our DFT code (8 atoms): 8 s on 16 vCPUs (Intel Xeon).", "melt, quench and vibrations of the glass with PET-MAD, 6 runs (95 atoms): 1,879 to 1,915 s each on 4 vCPUs (AMD EPYC).", "r²SCAN relaxation of the glass in our DFT code, 6 runs (95 atoms): 164 to 748 s each on 16 vCPUs (AMD EPYC, Intel Xeon).", "levels of the glass in our DFT code, once with HSE06 and twice with dielectric-dependent PBE0, 6 runs (95 atoms): 259 to 414 s each on 16 vCPUs (AMD EPYC).", "melt and quench of the insulator on the channel with PET-MAD, 10 runs (270 atoms): 901 to 5,745 s each on 16 vCPUs (AMD EPYC, Intel Xeon).", "r²SCAN relaxation of the stack in our DFT code, 10 runs (366 atoms): 202 to 767 s each on 16 vCPUs (AMD EPYC, Intel Xeon)."]}